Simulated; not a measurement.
{"formula": "Ba4Ag3Ge20", "space_group": "Pm-3n", "property": "the elastic constants, and the bulk, shear and Young's moduli, in HSE06", "method": {"name": "small strains in HSE06, starting from the crystal as relaxed in HSE06", "program": "dft", "run_in": "HSE06", "as_run": ["The DFT code strained the relaxed crystal in HSE06. Its stresses are corrected for a coarse k-mesh by runs of r²SCAN. r²SCAN has next to no gap there, so that correction is rough. In our tests on six metals, a third fewer k-points along each axis of the coarse mesh moved the bulk modulus by up to 1% and the shear modulus by up to 17%."], "by_quantity": ["elastic constant C₁₁, elastic constant C₁₂, elastic constant C₁₃, elastic constant C₃₃, elastic constant C₄₄, elastic constant C₆₆, isotropic Poisson's ratio, isotropic shear modulus, isotropic Young's modulus: HSE06; perhaps far from converged in the k-mesh"], "in_general": "The crystal is relaxed in HSE06, with D3 dispersion if its ground state is in HSE06+D3 or has layers, chains or molecules, and strained slightly along each independent direction, in its magnetic order. Each cell's atoms are relaxed on a coarse k-mesh, and r²SCAN's change of stress on a fine one corrects for that, except in magnetic, correlated or nearly gapless insulators. The moduli are Hill's means at 0 K. The DFT code relaxes the crystal and each strained cell's atoms, and gives the stresses. Our own scripts combine them and fit the constants.", "caveats": ["A hybrid's shear constants of a metal may be far from converged on this k-mesh, and any instability may be the mesh's. In one test in PBE0, C₁₁ − C₁₂ ran from −29 to +86 GPa over five meshes.", "Those differ slightly, which adds to the error of any difference between the runs, and can by itself fail a check."]}, "caution": "Some of these results are doubtful; see the notes after them.", "structure": {"cell": {"a": 10.898}, "sites": [["Ba", "2a", 0, 0, 0], ["Ba", "6c", 0.25, 0, 0.5], ["Ag", "6d", 0.25, 0.5, 0], ["Ge", "16i", 0.1831, 0.1831, 0.1831], ["Ge", "24k", 0, 0.1154, 0.3059]], "relaxed_in": "HSE06", "starting_structure": "a calculated one from the Materials Project"}, "values": {"bulk_modulus_in_HSE06_in_GPa": 59, "shear_modulus_in_HSE06_in_GPa": 25, "Young's_modulus_in_HSE06_in_GPa": 66}, "notes_on_the_results": {"notes": ["The DFT code strained the relaxed crystal in HSE06. Its stresses are corrected for a coarse k-mesh by runs of r²SCAN. r²SCAN has next to no gap there, so that correction is rough. In our tests on six metals, a third fewer k-points along each axis of the coarse mesh moved the bulk modulus by up to 1% and the shear modulus by up to 17%.", "Elastic constants in GPa (atoms relaxed under strains of about 2%): C₁₁ = 85.5, C₁₂ = 46.0, C₄₄ = 29.7.", "A polycrystal, by Hill's mean: bulk modulus 59.1 GPa, shear modulus 25.2 GPa, Young's modulus 66.3 GPa, Poisson's ratio 0.31.", "A strain moves atoms by up to 0.11 Å, so a constant may depend on the strain's size.", "Held at HSE06's lattice and not its own, and with its atoms relaxed, r²SCAN gives a bulk modulus of 59.0 GPa and a shear modulus of 26.5 GPa."]}, "run_times": {"this_calculation": ["r²SCAN relaxation in a fixed cell for the elastic constants, 3 runs (54 atoms, 6×6×6 k-mesh): from 6.7 min (3 steps) to 26 min (7 steps) on 16 vCPUs, summing to 59 min.", "HSE06 relaxation in a fixed cell for the elastic constants, 2 runs (54 atoms, 4 k-points): 51 min (7 steps) and 51 min (8 steps) on 32 vCPUs (Intel Xeon).", "r²SCAN single point for the elastic constants, 2 runs (54 atoms, 4 k-points): 24 to 26 s each on 4 vCPUs (AMD EPYC).", "r²SCAN single point for the elastic constants, 2 runs (54 atoms, 6×6×6 k-mesh): 5.7 to 5.9 min each on 16 vCPUs (Intel Xeon).", "Together these used 74 vCPU-hours."]}}